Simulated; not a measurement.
{"formula": "Cu2Al2Te3Se", "space_group": "C2", "property": "point defect", "of": {"defect": "Te on Se's site"}, "method": {"name": "r²SCAN+rVV10 supercell at one k-point, searched from several starting structures in PBEsol, corrected for its size, and set against HSE06's band edges", "program": "VASP 6.6.1, with our DFT code for the band edges and the permittivity, and pydefect 0.10.1 for the correction", "known_error": "This sort of defect wasn't checked systematically, but donors' levels deeper than 0.1 eV were 0.4 eV from measured ones on average, and anion vacancies' 0.6 eV; formation energies were 0.5 eV off for Schottky and Frenkel pairs, nearly all in halides, and a like calculation of neutral oxygen vacancies was 0.8 eV off."}, "notes": ["Charges from +2 to −2 were calculated, in a supercell of 48 atoms whose images lie 11.0 Å apart. There, at one mean-value k-point, away from Γ, VASP relaxed 15 defect structures with PBEsol, and then, with r²SCAN+rVV10, the best at each charge that the defect held. A relaxation stops, often at its first step in the second functional, once it is predicted to gain under 4 meV more in the first or 8 meV in the second, and that gain is counted. One that runs out of steps may have up to 50 meV left. The size correction (after Kumagai and Oba) uses a static permittivity of 9.7 to 10.1 by axis.", "An electron that might trap itself beside it wasn't sought. Only the nearest neighbours are listed, so longer bonds may be left out.", "The remaining notes are on the crystal's structure and ground state.", "r²SCAN+rVV10 puts Cu's and Ag's filled d levels too high, so such a compound's gap is typically 0.6 to 1.1 eV too narrow, and can close."], "structure": {"cell": {"a": 13.076, "b": 5.901, "c": 5.909, "beta": 116.39}, "sites": [["Cu", "4c", 0.1195, 0, 0.8569], ["Al", "4c", 0.1204, 0.474, 0.3827], ["Te", "2a", 0, 0.7421, 0], ["Te", "4c", 0.2498, 0.7359, 0.7594], ["Se", "2b", 0, 0.236, 0.5]], "relaxed_in": "r²SCAN+rVV10", "starting_structure": "a calculated one from the Open Quantum Materials Database"}, "values": {"host_band_gap_eV": 2.05, "stable_charges": [0], "transition_levels": [], "formation_energy_with_fermi_level_at_valence_band_top_eV": {"0": 0.0}, "formation_energy_with_fermi_level_in_mid_gap_eV": 0.0, "growth_for_these_energies": {"favours_the_defect": "most", "chemical_potentials_from_elements_at_0_K_eV": {"Te": -0.01, "Se": -0.69}, "in_equilibrium_with": ["the phases into which the crystal would decompose, in its place", "solid CuAlSe₂ from the Materials Project", "solid CuAlTe₂ from the Materials Project"]}}, "ground_state": {"method": "r²SCAN+rVV10", "program": "our DFT code", "energy_above_hull_meV_per_atom": 13, "magnetic_order": "none"}, "notes_on_the_results": {"notes": ["Aligned by the mean electrostatic potential, HSE06's valence-band top lies 0.53 eV below r²SCAN+rVV10's, and its conduction-band bottom 0.10 eV above r²SCAN+rVV10's, whose gap is 1.42 eV with the supercell's settings. These values leave out spin–orbit coupling, which narrows the ground state's gap by 0.10 eV. Unless it is said below, a deep level stays put while those edges move, so its depth changes by that edge's shift.", "The defect is neutral at every Fermi level, with no level in the gap.", "At a charge of 0, it has 2 Cu at 2.55 Å and 2 Al at 2.60 Å, where Se had 2 Cu at 2.43 Å and 2 Al at 2.43 Å.", "These energies put the crystal 13 meV per atom above its competing phases of other formulas, which is within the functional's error, so it is taken as level with them, which narrows the chemical potentials' range or fixes them."]}, "run_times": {"this_property": ["Our DFT code, r²SCAN single point, 2 runs (8 atoms): 12 s (48 k-points) and 21 s (200 k-points) on 4 vCPUs (AMD EPYC).", "Our DFT code, r²SCAN single point with band energies, 3 runs (8 atoms): from 11 s (48 k-points, bands at 20 k-points) to 24 s (48 k-points, bands at 106 k-points) on 4 vCPUs (AMD EPYC), summing to 57 s.", "Our DFT code, HSE06 single point with band energies (8 atoms, 75 k-points, bands at 3 k-points): 2.0 min on 16 vCPUs (AMD EPYC).", "Our DFT code, r²SCAN DFPT Γ-point phonons, permittivity and Born charges with their ground state (8 atoms, 128 k-points, further k-points of its own for the field's response): 1.7 min on 16 vCPUs (AMD EPYC).", "pydefect, finite-size charge corrections, 12 runs: 2 to 3 s each on 4 vCPUs, summing to 30 s.", "Its runs, timed or not, include those on the perfect crystal, and any on an element, but not those behind its hull of competing phases."]}}